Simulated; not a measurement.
{"formula": "La6CoBi2", "space_group": "Amm2", "property": "relaxed structure and formation energy", "method": {"name": "r²SCAN+rVV10", "program": "dft", "known_error": "On compounds with a large volume per atom in our tests, it missed measured formation enthalpies by 0.06 eV per atom and volumes by 1.7% on average. Its competing phases and elements may have used any of our builds. Put on one zero, their energies agreed within 0.13 meV per atom in nine of ten, but about one magnetic run in fifty ended in another state."}, "notes": ["A learned potential took the relaxation's first steps, and DFT finished it. No distortion of lower symmetry was looked for, except any that an order of spins or orbitals brings, so the crystal may be unstable against one.", "The values with spin–orbit coupling rest on a further run, with no atom moved and the spins started along c. All the others leave it out.", "The hull is built from a list of measured and predicted phases of these elements, in the same method. Most of those were relaxed by a learned potential and then loosely by DFT, which in a few left the potential's cell as it was.", "In our tests the cohesive energies of 22 transition metals missed by 0.4 eV per atom on average, and a compound carries its elements' errors in proportion.", "Without spin–orbit coupling, which lowers free atoms of Tl, Pb, Bi and Po, the cohesive energy is too high.", "The states at the Fermi level are averaged over about 0.1 eV.", "A label such as La1 counts that element's sites, in the structure's order.", "r²SCAN puts the magnetic metals Cr, Fe and Co too low in energy beside many of their compounds, so one that has been made can seem unstable, most of all where that element is among its competing phases. In our tests, the formation energies of CoSb, Co₂P, Zr₂Co, HfCo₂, FeGe, FeSi and Cr₃Si lay about 0.1 to 0.2 eV per atom above measured ones, but those of Pt's alloys with Cr or Fe (CrPt₃, FePt, FePt₃ and Fe₃Pt) lay about as far below.", "r²SCAN+rVV10 can give a metal moments that are too large, or that the real one lacks, and can choose the wrong order."], "values": {"formation_energy_eV_per_atom": -0.58, "energy_above_hull_meV_per_atom": 58, "cohesive_energy_eV_per_atom": 4.52, "band_gap_eV": 0.0, "states_at_fermi_level_per_eV_per_atom": 0.62, "unenhanced_sommerfeld_coefficient_mJ_per_K2_per_mol_of_atoms": 1.46, "density_g_per_cm3": 7.57, "volume_Å3_per_atom": 31.92, "magnetic_order": "ferromagnetic", "kind_of_order_is_decided_in_this_method": true, "net_moment_μB_per_formula_unit": 1.3, "formation_energy_with_spin_orbit_eV_per_atom": -0.571, "band_gap_with_spin_orbit_eV": 0.0, "states_at_fermi_level_with_spin_orbit_per_eV_per_atom": 0.65, "dimensions_of_bonding": 3, "is_polar": true, "nearest_neighbours_Å": {"La–Co": 2.89, "La–Bi": 3.39}, "neighbours": {"La1": "1 Co at 3.35 Å, 4 Bi at 3.44 Å and 6 La (4 at 3.77 and 2 at 3.84 Å)", "La2": "2 Co at 3.04 Å (91° apart), 8 La (2 at 3.41, 2 at 3.84 and 4 at 3.87 Å) and 2 Bi at 3.47 Å", "La3": "4 Bi (2 at 3.39 and 2 at 3.41 Å), 1 Co at 3.75 Å and 6 La (2 at 3.80, 2 at 3.82 and 2 at 3.87 Å)", "La4": "2 Co at 2.89 Å (97° apart), 8 La at 3.41 to 3.82 Å and 2 Bi at 3.45 and 3.52 Å", "Co": "9 La (7 at 2.89 to 3.35 and 2 at 3.75 Å)", "Bi": "9 La at 3.39 to 3.52 Å"}, "lowest_mixture_of_other_formulas": [{"formula": "La5CoBi2", "space_group": "Pbam", "share_of_atoms": 0.889, "formation_energy_eV_per_atom": -0.718, "structure_is_from": "Alexandria"}, {"formula": "La", "share_of_atoms": 0.111}], "energy_above_that_mixture_meV_per_atom": 58}, "structure": {"cell": {"a": 4.334, "b": 15.338, "c": 8.643}, "sites": [["La", "2a", 0, 0, 0], ["La", "2b", 0.5, 0, 0.3666], ["La", "4d", 0, 0.2085, 0.3858], ["La", "4e", 0.5, 0.1132, 0.7057], ["Co", "2a", 0, 0, 0.6129], ["Bi", "4e", 0.5, 0.166, 0.0933]], "relaxed_in": "r²SCAN+rVV10", "before_relaxation": {"source": "a calculated one from the Alexandria database", "space_group": "P-62m", "cell": {"a": 8.862, "c": 4.184}, "sites": [["La", "3f", 0.4089, 0, 0], ["La", "3g", 0.7698, 0, 0.5], ["Co", "1a", 0, 0, 0], ["Bi", "2d", "1/3", "2/3", 0.5]]}}, "notes_on_the_results": {"notes": ["The crystal's relaxation began in space group P-62m with 9 atoms in the primitive cell, and didn't keep that symmetry.", "The formation energy is relative to double hcp La, ferromagnetic fcc Co (lower in r²SCAN+rVV10 than its usual form) and rhombohedral Bi.", "Another structure of this formula, one built by analogy in space group P-62m, lies 6 meV per atom above the crystal."]}, "run_times": {"relaxation_and_ground_state": ["The learned potential PET-OMat, first guess at the structure, which DFT may not use (9 atoms): 16 s on 4 vCPUs (AMD EPYC).", "r²SCAN+rVV10 single point, 5 runs (9 atoms): from 23 s (225 k-points, light settings) to 2.0 min (54 k-points, spin-polarised) on 4 vCPUs, summing to 6.0 min.", "r²SCAN+rVV10 single point, 15 runs (spin-polarised): from 23 s (18 atoms, 5×5×5 k-mesh, light settings) to 3.6 min (18 atoms, 162 k-points, light settings) on 16 vCPUs (AMD EPYC), summing to 17 min.", "r²SCAN+rVV10 relaxation, 4 runs (spin-polarised): from 69 s (9 atoms, 225 k-points, 5 steps) to 1.9 min (18 atoms, 72 k-points, 6 steps) on 16 vCPUs (AMD EPYC), summing to 6.0 min.", "r²SCAN+rVV10 single point with band energies (9 atoms, 432 k-points, bands at 160 k-points, spin-polarised): 1.7 min on 16 vCPUs (AMD EPYC).", "r²SCAN+rVV10 single point with density of states (9 atoms, 64 k-points, 512-point k-mesh for the density of states, spin-polarised): 36 s on 16 vCPUs (AMD EPYC).", "r²SCAN+rVV10+SOC single point with density of states (9 atoms, 64 k-points, 512-point k-mesh for the density of states): 1.8 min on 16 vCPUs (AMD EPYC).", "Together these used 7.7 vCPU-hours."]}}